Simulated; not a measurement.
{"formula": "KCrSnTe3", "space_group": "P2_1/m", "property": "Bader charges", "method": {"name": "r²SCAN+rVV10, with Bader's analysis of the density", "program": "our DFT code", "known_error": "In our tests on over 100 crystals, our DFT code's and VASP's mean charges of an element differed by 0.01 e in the median, and by about 0.3 e at most, in perchlorates, where our DFT code's match a calculation with all the electrons."}, "notes": ["Sites are numbered by element in the order of the structure's list, and are given only where an element's atoms differ by 0.05 e or more.", "A Bader charge is not an oxidation state: in a salt it's usually smaller, and in an alloy it also counts how the atoms share the space.", "Our own script averages the atoms' charges, and gives any maximum of the density on a bond between two like atoms of a non-metal or metalloid to those atoms.", "The values leave out spin–orbit coupling.", "The remaining notes are on the crystal's structure and ground state.", "Without a U, the gap in r²SCAN+rVV10 of a compound with moments on an open d shell can be several times too narrow.", "With spin–orbit coupling a gap in r²SCAN+rVV10 is usually too narrow, so it needn't be nearer the real one than the gap without.", "r²SCAN+rVV10 can choose the wrong magnetic order, or give one to a crystal that really has none."], "caution": "The crystal's structure or ground state is in some doubt; see the notes after the results.", "structure": {"cell": {"a": 8.103, "b": 4.191, "c": 11.833, "beta": 105.17}, "sites": [["K", "2e", 0.0511, 0.25, 0.1676], ["Cr", "2e", 0.553, 0.25, 0.1515], ["Sn", "2e", 0.3604, 0.25, 0.5398], ["Te", "2e", 0.2987, 0.25, 0.9438], ["Te", "2e", 0.6087, 0.25, 0.764], ["Te", "2e", 0.8115, 0.25, 0.3653]], "relaxed_in": "r²SCAN+rVV10", "starting_structure": "a calculated one from the Alexandria database"}, "values": {"mean_charges_e": {"K": 0.78, "Cr": 1.05, "Sn": 0.57, "Te": -0.8}, "charges_of_unlike_sites_e": {"Te1": -0.89, "Te2": -0.82, "Te3": -0.69}, "mean_basin_volumes_Å3": {"K": 22.8, "Cr": 12.7, "Sn": 30.2, "Te": 42.6}}, "ground_state": {"method": "r²SCAN+rVV10", "program": "our DFT code", "energy_above_hull_meV_per_atom": 29, "magnetic_order": "antiferromagnetic"}, "notes_on_the_results": {"notes": ["The remaining notes are on the crystal's structure and ground state.", "The ground state's band edges weren't searched for again with spin–orbit coupling, so its gap with that may be too wide."]}, "run_times": {"this_property": ["Our DFT code, r²SCAN+rVV10 single point with Bader charges (24 atoms, 60 k-points, spin-polarised): 2.4 min on 16 vCPUs (Intel Xeon)."]}}